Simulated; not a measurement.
{"formula": "Ca2B2O5", "space_group": "P-1", "property": "refractive index and optical absorption", "method": {"name": "r²SCAN by independent particles, moved to HSE06's gap, without excitons, local fields, phonons or spin–orbit coupling", "program": "dft", "known_error": "In our tests on 54 crystals with direct gaps over 1.2 eV, it missed the refractive index measured below the gap by 3% on average, while Abbe numbers were about a quarter too high, and absorption near the edge was often only half the measured."}, "notes": ["The onsets share the error of HSE06's gap. In our tests on 19 crystals other than halides to which it gave over 6 eV, HSE06 missed the measured gap, mostly an edge of absorption, by 0.65 eV on average, and was usually too narrow.", "The remaining notes are on the crystal's structure and ground state.", "The gap in r²SCAN is typically 20 to 30% too narrow, by our tests."], "values": {"refractive_index_at_long_wavelengths": 1.64, "electronic_permittivity": 2.68, "refractive_index_at_589_nm": 1.65, "refractive_index_at_589_nm_by_polarisation": {"at 35° from a": 1.6, "at 55° from a": 1.67, "at 28° from b": 1.68}, "birefringence_at_long_wavelengths": 0.081, "birefringence_at_589_nm": 0.084, "abbe_number": 66, "onset_of_direct_absorption_at_1_per_μm_eV": 7.24, "onset_above_band_gap_eV": 0.72, "onset_of_direct_absorption_at_10_per_μm_eV": 8.06, "direct_absorption_at_589_nm_per_μm": 0, "efficiency_of_an_ideal_solar_cell_0.5_μm_thick_by_direct_absorption_percent": 0.0}, "structure": {"cell": {"a": 3.582, "b": 5.232, "c": 6.304, "alpha": 67.78, "beta": 85.99, "gamma": 88.77}, "sites": [["Ca", "2i", 0.2428, 0.747, 0.7437], ["B", "2i", 0.1899, 0.8126, 0.1875], ["O", "1a", 0, 0, 0], ["O", "2i", 0.26, 0.5614, 0.1798], ["O", "2i", 0.2763, 0.9126, 0.3468]], "relaxed_in": "r²SCAN", "starting_structure": "a calculated one from the Alexandria database"}, "ground_state": {"method": "r²SCAN", "program": "dft", "energy_above_hull_meV_per_atom": 30, "magnetic_order": "none"}, "notes_on_the_results": {"notes": ["Every transition is moved up by 1.18 eV, which makes the least direct gap 6.80 eV, as in HSE06. The band gap in HSE06 is 6.53 eV, and without phonons nothing is absorbed between the two.", "The transition across r²SCAN's least direct gap, at Γ, is weak: its Kane energy 2|p|²/m is 0.06 eV, as a mean over polarisations. The first transition at that point whose mean Kane energy is 1 eV or more lies 0.42 eV higher.", "Direct absorption that is under 1 per μm, but can still matter in a thick piece, begins at the least direct gap of 6.80 eV.", "Some polarisation reaches 1 per μm at 7.21 eV, and at 7.85 eV all of them do, a spread of 0.64 eV. The first polarisation lies at 47° from c and the last at 36° from a, 85° apart.", "Up to 14 eV, the mean ε₂, smoothed by 0.1 eV, has peaks of 3.9 at 9.5 eV and 4.0 at 10.9 eV.", "The remaining notes are on the crystal's structure and ground state.", "The crystal lies 30 meV per atom above another structure of this formula, a measured one (COD 9017592) in space group P2_1/c."]}, "run_times": {"this_property": ["HSE06 single point with band energies (9 atoms, 54 k-points, bands at 8 k-points): 8 s on 16 vCPUs (AMD EPYC).", "r²SCAN single point with independent-particle optics (9 atoms, 160 k-points, 80-point k-mesh for the optics, 65 bands, k·p interpolation between the k-points): 41 s on 4 vCPUs (AMD EPYC).", "r²SCAN single point with independent-particle optics (9 atoms, 160 k-points, 1 k-point for the optics, 28 empty bands): 16 s on 4 vCPUs (AMD EPYC).", "Together these used 5.9 vCPU-minutes."]}}